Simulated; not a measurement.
{"material": "amorphous Si₃₇La₃₆Hf₂₇ oxide", "nominal_atomic_percent": {"Hf": 9.57, "La": 12.77, "O": 64.54, "Si": 13.12}, "how_its_cells_were_made": "The learned potential PET-MAD-S 1.6 cooled 6 melts of about 99 atoms (starting temperature 4100 to 4400 K) at 89 to 98 K/ps, with its pressure corrected to DFT's, to 45% of their starting temperature, and then to 300 K in a few ps. VASP, in r²SCAN+rVV10 without spin, then relaxed each glass's atoms and volume at 0 K. Springs kept the hot anions from pairing. So fast a quench leaves more disorder than a real glass has, and the composition may really crystallise or unmix.", "cell": "Number 1 of 6. One cell's values scatter about the glass's.", "atoms_in_the_cell": {"Hf": 10, "La": 12, "O": 64, "Si": 13}, "structure": {"method": "A learned potential's quench, last relaxed in r²SCAN+rVV10 by our DFT code.", "cubic_cell_side_angstrom": 11.216, "positions_angstrom": {"Hf": [[1.45, 7.19, 4.5], [8.3, 1.71, 1.23], [2.91, 0.85, 9.36], [5.48, 2.51, 10.08], [6.12, 10.54, 11.0], [0.29, 7.91, 0.7], [1.92, 2.67, 4.0], [3.01, 8.52, 7.59], [10.01, 7.15, 6.37], [10.7, 10.93, 3.28]], "La": [[8.54, 4.39, 8.0], [3.66, 4.95, 6.07], [6.71, 7.12, 5.83], [9.36, 4.84, 3.68], [6.82, 10.56, 4.01], [6.94, 7.29, 1.49], [11.14, 11.19, 10.83], [4.79, 1.24, 6.11], [8.56, 8.48, 9.26], [10.68, 1.41, 7.06], [2.98, 10.35, 2.79], [3.77, 6.04, 10.96]], "O": [[7.41, 9.04, 0.09], [0.69, 6.32, 10.56], [6.95, 0.97, 9.88], [9.72, 7.57, 1.69], [5.03, 8.4, 7.14], [5.69, 8.47, 3.42], [1.18, 0.86, 3.78], [10.5, 7.26, 4.24], [2.37, 8.14, 0.6], [3.85, 8.32, 9.65], [6.99, 6.52, 8.37], [2.14, 4.5, 1.09], [8.55, 1.98, 8.03], [4.12, 10.63, 8.08], [1.33, 3.24, 6.02], [10.59, 8.89, 10.49], [4.53, 11.14, 4.12], [10.9, 10.82, 5.61], [8.98, 0.62, 4.19], [4.15, 3.52, 0.02], [9.2, 9.49, 3.44], [1.11, 9.36, 4.11], [3.08, 8.0, 3.53], [8.12, 5.16, 1.61], [9.29, 1.67, 10.63], [7.0, 0.26, 1.44], [2.03, 2.0, 10.92], [1.44, 5.22, 8.09], [6.28, 10.56, 6.45], [2.33, 10.4, 10.47], [4.92, 6.24, 4.5], [6.78, 1.69, 4.92], [2.23, 10.09, 6.49], [6.29, 3.98, 8.96], [10.68, 3.69, 7.67], [6.43, 9.75, 9.05], [3.64, 2.81, 4.96], [2.36, 5.18, 3.85], [9.28, 10.89, 9.05], [4.58, 0.79, 10.7], [2.74, 7.15, 6.09], [0.41, 3.86, 2.99], [0.88, 6.53, 2.35], [1.51, 7.8, 8.61], [9.2, 3.03, 5.33], [0.31, 5.6, 5.77], [8.69, 5.73, 5.89], [4.27, 5.73, 8.64], [5.86, 5.02, 6.7], [4.49, 9.63, 0.66], [4.64, 6.66, 1.86], [8.59, 8.38, 6.81], [0.42, 9.86, 1.67], [8.67, 4.88, 10.23], [10.36, 6.59, 8.3], [10.06, 0.82, 1.73], [0.45, 8.3, 6.22], [4.18, 2.18, 8.47], [8.07, 7.11, 3.65], [8.24, 2.78, 2.96], [2.9, 2.32, 2.23], [7.03, 3.12, 0.29], [6.24, 5.69, 11.1], [1.04, 0.83, 8.65]], "Si": [[5.8, 5.42, 8.31], [7.55, 4.71, 0.14], [0.88, 9.77, 5.69], [8.28, 2.05, 4.45], [0.61, 4.44, 6.87], [9.41, 7.92, 3.23], [3.25, 9.14, 10.9], [2.79, 2.96, 0.76], [0.68, 6.47, 8.96], [5.55, 9.85, 7.71], [8.49, 1.06, 9.33], [4.53, 7.29, 3.34], [1.44, 5.04, 2.48]]}}, "density": {"method": "The volume that VASP's r²SCAN+rVV10 gave after the learned potential's quench.", "known_error": "It was 4% from the measured density (root mean square) in 45 oxide glasses and dense films.", "g_per_cm3": 5.7}, "thermal_conductivity": {"method": "Calculated by the harmonic theory of Allen and Feldman, in r²SCAN+rVV10 without spin, by our plane-wave PAW DFT code. That relaxed the cell's atoms again at its volume, to 0.003 eV/Å, and found its force constants by perturbation theory, at 500 eV and Γ. They were interpolated to 4×4×4 wavevectors, with the long-ranged forces of the Born charges. A mode's diffusivity sums its couplings to the others by the heat flux, and we gave that sum's delta function a Gaussian's standard deviation of 1.1 meV, which is four spacings of the lower half of the modes. The modes have Bose–Einstein statistics, and the structure is frozen at every temperature. Anharmonicity, the long free paths of sound waves, any electrons' heat and a film's interfaces are left out.", "known_error": "It usually reads low, and it failed its check on films. For about 55 bulk oxide glasses at room temperature, it gave a median 0.8 of the measured value, and 0.65 to 1.1 for eight in ten. About a quarter of those were measured as diffusivities, which we multiplied by our own heat capacities. For 19 oxide and nitride films the median was 0.8 too, but that range was 0.5 to 1.6, and it predicted the changes between one laboratory's films no better than assuming none. In–Zn and In–Ga–Zn oxides read 0.45 to 0.75, and no oxide of Hf or Zr could be checked. Other temperatures are nearly unchecked, and the cold values can be much lower still, as Si₃N₄'s was at 100 K.", "at_300_k_w_per_m_k": 0.603, "along_x_y_and_z_at_300_k_w_per_m_k": [0.62, 0.593, 0.595], "by_temperature_w_per_m_k": {"100 K": 0.333, "150 K": 0.438, "200 K": 0.512, "250 K": 0.564, "300 K": 0.603, "400 K": 0.653, "500 K": 0.683, "600 K": 0.702}}, "dielectric_response": {"method": "Perturbation theory in r²SCAN+rVV10 by our DFT code, on a shifted 2×2×2 mesh, with the ions' part from the harmonic modes at Γ. One soft mode can dominate that part in a cell.", "known_error": "These weren't themselves checked against measurements. In 356 oxide cells both constants were a median 2% above those of a method in VASP, whose static constant erred by about 25% against measured oxides. That one was 1.6 to 1.8 times too high for five of nine films with much La or Zr, and only 0.4 to 0.6 of the four highest measured constants, those of Nb₂O₅, SrTa₂O₆, LaLuO₃ and a bismuth borate.", "electronic_dielectric_constant": 3.44, "static_dielectric_constant": 14.7, "mean_born_charges_e": {"Hf": 4.75, "La": 4.1, "O": -2.17, "Si": 3.23}}, "run_times": ["r²SCAN+rVV10 relaxation, perturbation theory with a field and Allen–Feldman sums in our DFT code (99 atoms): 575 s on 16 vCPUs (AMD EPYC)."]}